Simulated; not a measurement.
{"reaction": "CrO → Cr + O", "what": "Loss of O from chromium monoxide as an atom, in the gas", "about": "Each species is calculated as one uncharged molecule in vacuum, in its lowest form found, whatever its form in a real solid, liquid or vapour. Molecules are chosen to fill series, and some have never been made.", "series": ["Loss of O from MO as an atom, in the gas", "Loss of O from CrOₙ as an atom, in the gas"], "method": {"program": "The DFT code, in Gaussian basis sets, with all electrons and scalar relativity (X2C).", "structures": "Shapes, conformers and spins were searched with the learned potential OrbMol-v2. The lowest few of each spin were then relaxed in PBE0-D3(BJ), which also gave the harmonic vibrations. That used x2c-TZVPPall on C and H, and the energies' basis on other atoms.", "energies": "Single points on those structures, each with a search for lower electronic states, in x2c-TZVPPall (quadruple zeta from K on) with added diffuse functions, and with no counterpoise correction. Open shells are unrestricted, and so is a singlet where that lowers it. Each species has the spin that is lowest in ωB97M-V, which is the main method. ωB97M(2) is a double hybrid. Its second-order term can fail badly for a partly filled d shell, above all in the first row.", "CCSD(T)": "On restricted Hartree–Fock orbitals, in x2c-TZVPPall, plus MP2's change on going to x2c-QZVPPall with added diffuse functions. Hf to Hg instead have cc-pwCVTZ-PP and cc-pwCVQZ-PP, with core potentials. The valence is correlated, with any shells just under it, and the rest is frozen. It isn't extrapolated to a complete basis.", "thermal_terms": "An ideal gas at 1 bar, of rigid rotors with PBE0-D3(BJ)'s unscaled harmonic vibrations. The entropy of modes under about 100 cm⁻¹ is damped by Grimme's formula. Only one conformer counts, so entropies and free energies of floppy molecules are rough. All the methods share these terms, and the spin–orbit shift.", "charges_and_bond_orders": "Intrinsic charges and spin populations come from the DFT code's own form of intrinsic atomic orbitals, and bond orders are Wiberg–Mayer indices in similar orbitals.", "spin_orbit_coupling": "Only degenerate radicals' first-order lowering is counted, from their PBE0 orbitals, or for a free atom from the DFT code's built-in PBE atom."}, "check_against_measurements": "This reaction counts as unchecked, as the check had too few cases like it. On 30 measured transition metals' bond enthalpies (nearly all to F, Cl or methyl, and none of them to Zr or Hf), ωB97M-V is off by a mean of 18 kJ/mol (4.8%), and passes the marks that were set beforehand.", "check_of_the_search": "Of 139 random reactions that were searched again, with 2.5 times the effort and other random starts, 0 of 263 species and 2 of 32 saddles came out over 4 kJ/mol lower. The largest fall in a barrier was 41 kJ/mol (13%). The reaction enthalpies moved by a mean of 0.1 kJ/mol (0.04%). That leaves out 1 whose repeat hadn't ended.", "doubts": ["Some of these results are doubtful; see the notes after them."], "products_less_reactants": {"enthalpy_at_298_K_kJ_per_mol": {"ωB97M-V": 408.4, "PBE0-D3(BJ)": 401.0, "r²SCAN-D4": 453.8, "ωB97M(2)": 467.9, "CCSD(T)": 452.2}, "agreement": "The 5 values agree on its sign. They span 67 kJ/mol, or 16% of ωB97M-V's.", "its_parts_kJ_per_mol": {"ωB97M-V electronic energy": 410.1, "spin–orbit shift": 0.7, "PBE0-D3(BJ) zero-point energy": -5.3, "heating to 298 K": 3.0}, "PBE0-D3(BJ)_entropy_at_298_K_J_per_mol_K": 97, "ωB97M-V_Gibbs_energy_at_1_bar_kJ_per_mol": {"298 K": 379, "500 K": 359, "700 K": 339}, "D3(BJ)_dispersion's_part_of_PBE0's_value_kJ_per_mol": 1.5}, "the_broken_bond_in_PBE0-D3(BJ)": {"ligand": "O", "distances_Å": {"Cr–O": 1.602}, "bond_order": 1.89, "relaxed_force_constant_N_per_m": 559, "ligand's_intrinsic_charge_e": -0.7, "ligand's_Bader_charge_e": -0.85, "electronic_energy_to_part_the_unrelaxed_fragments_kJ_per_mol": 403, "their_relaxation_afterwards_kJ_per_mol": {"the rest": 0, "the ligand": 0}}, "ceilings_on_the_rate": {"method": "A rough ceiling, as no path was searched: the equilibrium constant, times the rate at which the two products would rejoin if every collision of hard spheres 5 Å across did so, and at most kT/h. A barrier to rejoining, a change of spin or the need to line up makes the real rate lower, perhaps by powers of ten. It's the forward rate alone, in the high-pressure limit, so a small molecule at a reactor's pressure can be far slower, and a surface far faster. The rates aren't checked against measurements, and an error of 10 kJ/mol changes one 8-fold at 300 °C. The methods share their entropies, whose error can be tenfold too, and isn't in the spread.", "200 °C": {"log10_of_the_rate_per_s": {"ωB97M-V": -29.9, "PBE0-D3(BJ)": -29.1, "r²SCAN-D4": -35.0, "ωB97M(2)": -36.5, "CCSD(T)": -34.8}, "spread_across_methods_in_powers_of_ten": 7.4, "in_ωB97M-V": {"set_by": "the products' parting", "ΔH_kJ_per_mol": 410, "log10_of_the_prefactor_of_exp(−ΔH/RT)_per_s": 15.3}}, "300 °C": {"log10_of_the_rate_per_s": {"ωB97M-V": -22.1, "PBE0-D3(BJ)": -21.4, "r²SCAN-D4": -26.2, "ωB97M(2)": -27.5, "CCSD(T)": -26.1}, "spread_across_methods_in_powers_of_ten": 6.1, "in_ωB97M-V": {"set_by": "the products' parting", "ΔH_kJ_per_mol": 411, "log10_of_the_prefactor_of_exp(−ΔH/RT)_per_s": 15.3}}, "400 °C": {"log10_of_the_rate_per_s": {"ωB97M-V": -16.5, "PBE0-D3(BJ)": -16.0, "r²SCAN-D4": -20.1, "ωB97M(2)": -21.2, "CCSD(T)": -19.9}, "spread_across_methods_in_powers_of_ten": 5.2, "in_ωB97M-V": {"set_by": "the products' parting", "ΔH_kJ_per_mol": 411, "log10_of_the_prefactor_of_exp(−ΔH/RT)_per_s": 15.4}}}, "species": [{"species": "CrO", "name": "chromium monoxide", "formula": "CrO", "spin": "quintet", "⟨S²⟩_in_ωB97M-V": 6.14, "spins_tried": ["singlet", "triplet", "quintet"], "starts_relaxed": {"by the learned potential": 30, "by DFT, until clearly higher": 3}, "in_PBE0-D3(BJ)": {"bonds_to_the_centre": [{"ligand": "O", "count": 1, "distances_Å": {"Cr–O": 1.602}, "bond_order": 1.89, "relaxed_force_constant_N_per_m": 559, "ligand's_intrinsic_charge_e": -0.7}], "centre's_charge_e": {"intrinsic": 0.7, "Bader": 0.85}, "centre's_intrinsic_spin_population": 4.31, "dipole_moment_D": 4.11, "highest_filled_level_eV": -6.02, "orbital_gap_eV": 3.18, "zero_point_energy_kJ_per_mol": 5.3, "entropy_at_298_K_J_per_mol_K": 238, "strongest_harmonic_infrared_bands_[cm⁻¹,km/mol]": [[880, 156]], "atoms_Å": "Cr 0.000 0.000 0.000; O -1.265 0.455 0.871"}}, {"species": "Cr", "name": "chromium atom", "formula": "Cr", "spin": "septet", "⟨S²⟩_in_ωB97M-V": 12.0, "spins_tried": ["singlet", "triplet", "quintet", "septet"], "in_PBE0-D3(BJ)": {"centre's_intrinsic_spin_population": 6.0, "dipole_moment_D": 0.0, "highest_filled_level_eV": -4.94, "orbital_gap_eV": 4.27, "zero_point_energy_kJ_per_mol": 0.0, "entropy_at_298_K_J_per_mol_K": 174, "atoms_Å": "Cr 0.000 0.000 0.000"}}, {"species": "O", "name": "oxygen atom", "formula": "O", "smiles": "[O]", "spin": "triplet", "⟨S²⟩_in_ωB97M-V": 2.004}], "notes_on_the_results": {"doubts": ["ωB97M-V's reaction energy is 44 kJ/mol below CCSD(T)'s 454 (both electronic), so the main value is unsure.", "CCSD(T) is unsure for CrO, whose T1 diagnostic is 0.063."]}, "run_times": ["search over shapes, conformers and spins, with the learned potential OrbMol-v2 (2 atoms): 15 s on 4 vCPUs (AMD EPYC).", "PBE0-D3(BJ) relaxations and vibrations, in the DFT code, 3 runs (1 to 2 atoms): 5 to 219 s each on 4 vCPUs (AMD EPYC, Intel Xeon).", "single points in four functionals, with PBE0's charges and bond orders, in the DFT code, 3 runs (1 to 2 atoms): 4 to 80 s each on 4 vCPUs (AMD EPYC).", "CCSD(T) in a triple-zeta basis, and MP2 in a quadruple-zeta one, in the DFT code, 3 runs (1 to 2 atoms): 4 to 47 s each on 4 vCPUs (AMD EPYC).", "PBE0-D3(BJ) single points of the two unrelaxed fragments, in the DFT code (1 atoms): 10 s on 4 vCPUs (AMD EPYC)."]}